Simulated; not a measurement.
{"what": "The passage of one Fe atom through monolayer h-BN with a four-atom hole (one N and its three neighbours) whose 6 rim atoms are replaced by O.", "series": ["Metals through monolayer h-BN with a four-atom hole (one N and its three neighbours) whose 6 rim atoms are replaced by O (the metal changes)", "Fe through openings in monolayer h-BN (the opening changes)"], "method": "Plane-wave PAW DFT in our DFT code, with a smooth cutoff about 540 eV, Gaussian smearing of 0.01 eV, a dipole correction and a search for lower electronic states at each minimum and top. Structures, and every value that names no other method, are from r²SCAN+rVV10 on Γ alone, at its own lattice constant. The values of HSE06+rVV10, rev-vdW-DF2, RPBE are single points at those structures, and not their own minima or saddles. HSE06's rVV10 has our DFT code's own fitted damping. RPBE has no dispersion. The periodic cell is neutral, with one guest, and the sheet free-standing, with no substrate, metal film or field. Energies are static, with no zero-point or thermal terms, and with collinear spin and no spin–orbit coupling.", "search": "The learned potential PET-MAD-S 1.6 proposed the structures: it dropped the atom on up to ten spots of each face (or of one, where they're alike) and put it at 16 random places in the sheet, all within 3.1 Å of the defect's middle. The minima and tops given here were then relaxed in r²SCAN+rVV10, with every atom free and the cell fixed, the tops by a climbing elastic band. The atom was also dropped into the widest channel, and straight over the potential's best landing, in r²SCAN+rVV10 itself. The path is the lowest over all those hops, which may be joined through copies by symmetry. Hops that looked far lower than the highest weren't climbed. No path was tried on which the atom stays behind in place of one of the sheet's, so a lower route may exist.", "lab_check": "The barriers are unchecked, as we found no measured one for a metal's passage through a known opening. Against related measurements, mostly on supported sheets or bulk crystals, r²SCAN+rVV10 missed two of our marks. Taking a top under the free atom's energy plus 0.3 eV as passable, it gave 4 of 5 reported outcomes (3 of them inferred with DFT's help), but not the only one that was blocked, Au at bilayer silica. For K on graphene it gave a binding 46% (0.46 eV) stronger, and a height just over 7% lower, than those on graphite, against marks of 25% and 7%. It met our marks on 6 bond lengths in graphene's holes (1.2% off on average; 4 are EXAFS fits of N-doped carbon powders) and on adatoms' sites and magnetism (5 of 6 right, but not Co's site).", "known_errors": "The search can miss a lower path or minimum. A second one, with other random starts and twice the effort, moved 5 of 58 random cases' barriers by over 0.1 eV: one down by 0.4 eV (53%), and four up by 8 to 14%. Another learned potential led DFT to a barrier over 0.1 eV lower in 2 of 27 (by 4 to 5%), and to such a deeper minimum in 1 of 28 (by 7% of its binding). Cells about twice as large moved 10 barriers by 0.05 eV on average (1.5% of their mean, but 45% of the smallest), and their binding energies by up to 7%, though the cases that depend most on the k-mesh weren't among them. In 4 cases VASP, on the same structures, differed by up to 0.02 eV in the barrier (at most 8%) and up to 0.13 eV in the binding energy (29% of that one).", "definitions": "A minimum counts if the guest has pulled none of the sheet's atoms from its place and lies within 3.9 Å of the defect's axis, or else only where no other was found. A landing is the lowest such one that an atom dropped from that side relaxed into, which can lie within the sheet, or at which the proposed paths stopped at over 0.5 Å from the middle on that side, if the way from there has the same top. A barrier is the path's top over that landing, so it leaves out the energy to get away again afterwards. The binding energy is the free atom's and the empty sheet's, less that of the deepest minimum that counts, which needn't lie on the path. A height is over the sheet's middle plane, as that lies about the atom. The solid metal is bcc Fe.", "empty_sheet": {"cell": "B33O6N29", "unstrained_lattice_constant_A": 2.499, "faces_are_alike": true, "widest_straight_channel_radius_to_the_nuclei_A": 2.56, "buckling_A": 0.01, "cell_moment_muB": {"r²SCAN+rVV10": 0.0, "HSE06+rVV10": 0.0, "rev-vdW-DF2": 0.0, "RPBE": 0.0}, "highest_filled_and_lowest_empty_level_from_the_upper_vacuum_eV": {"r²SCAN+rVV10": [-6.24, -0.85], "HSE06+rVV10": [-6.8, -1.04]}, "about": "This is the lowest form that was found from starts near the plain cut. One whose atoms have hopped to other sites could be lower.", "largest_move_as_the_opening_relaxed_A": 0.1}, "free_atom_moment_muB": {"r²SCAN+rVV10": 4.0, "HSE06+rVV10": 4.0, "rev-vdW-DF2": 4.0, "RPBE": 4.0}, "energies": {"barrier_from_above_eV": {"r²SCAN+rVV10": 0.72, "HSE06+rVV10": 0.59, "rev-vdW-DF2": 0.59, "RPBE": 0.88}, "binding_energy_eV": {"r²SCAN+rVV10": 0.61, "HSE06+rVV10": 0.12, "rev-vdW-DF2": 0.45, "RPBE": -0.03}, "top_over_the_free_atom_eV": {"r²SCAN+rVV10": 0.11, "HSE06+rVV10": 0.46, "rev-vdW-DF2": 0.14, "RPBE": 0.91}, "deepest_minimum_over_the_solid_metal_eV": {"r²SCAN+rVV10": 4.27}, "top_over_the_solid_metal_eV": {"r²SCAN+rVV10": 5.0}, "deepest_minimum_over_an_adatom_on_the_perfect_sheet_eV": {"r²SCAN+rVV10": -0.22, "HSE06+rVV10": -0.13, "rev-vdW-DF2": -0.16, "RPBE": -0.11}, "top_over_an_adatom_on_the_perfect_sheet_eV": {"r²SCAN+rVV10": 0.51, "HSE06+rVV10": 0.45, "rev-vdW-DF2": 0.44, "RPBE": 0.76}}, "agreement": {"barrier_from_above": "The 4 functionals span 0.29 eV (40% of r²SCAN+rVV10's value), and agree on the sign.", "binding_energy": "The 4 functionals span 0.64 eV (105% of r²SCAN+rVV10's value), and differ in sign.", "top_over_the_free_atom": "The 4 functionals span 0.80 eV (727% of r²SCAN+rVV10's value), and agree on the sign."}, "rates": {"about": "log₁₀ of the passages a second of an atom at the upper landing, by Arrhenius's law with an assumed, and not calculated, attempt frequency of 10¹³ per second. It leaves out getting away on the far side, and the atom's leaving by easier ways.", "at_100_C": {"r²SCAN+rVV10": 3.3, "HSE06+rVV10": 5.0, "rev-vdW-DF2": 5.0, "RPBE": 1.1, "spread_in_decades": 3.9}, "at_400_C": {"r²SCAN+rVV10": 7.6, "HSE06+rVV10": 8.6, "rev-vdW-DF2": 8.6, "RPBE": 6.4, "spread_in_decades": 2.2}}, "landing_from_above": {"height_A": 1.56, "nearest_neighbours_A": {"O": [2.11], "B": [2.47]}, "guest_hirshfeld_moment_muB": 3.95, "guest_bader_charge_e": 0.22, "largest_move_of_a_sheet_atom_A": 0.32, "cell_moment_muB": {"r²SCAN+rVV10": 4.0, "HSE06+rVV10": 4.0, "rev-vdW-DF2": 4.0, "RPBE": 4.0}, "highest_filled_and_lowest_empty_level_from_the_upper_vacuum_eV": {"r²SCAN+rVV10": [-3.47, -1.74], "HSE06+rVV10": [-3.86, -1.49]}}, "top_of_the_path": {"height_A": -0.0, "nearest_neighbours_A": {"O": [2.28, 2.28]}, "guest_hirshfeld_moment_muB": 3.6, "guest_bader_charge_e": 0.33, "largest_move_of_a_sheet_atom_A": 0.04, "cell_moment_muB": {"r²SCAN+rVV10": 4.0, "HSE06+rVV10": 4.0, "rev-vdW-DF2": 4.0, "RPBE": 4.0}, "highest_filled_and_lowest_empty_level_from_the_upper_vacuum_eV": {"r²SCAN+rVV10": [-1.97, -1.21], "HSE06+rVV10": [-2.1, -1.33]}, "energy_of_bending_the_sheet_alone_eV": 0.06}, "path": {"about": "From above to below, in r²SCAN+rVV10. Energies count from the landing from above, and the images' include the smearing's entropy.", "steps": [{"minimum_eV": 0.0, "height_A": 1.56, "nearest_neighbours_A": {"O": [2.11], "B": [2.47]}}, {"hop": "climbed", "top_eV": 0.72, "images_height_A": [1.56, 1.22, -0.0, -0.94, -1.66, -1.56], "images_eV": [0.0, 0.13, 0.72, 0.26, 0.0, 0.0], "images_cell_moment_muB": [4.0, 4.0, 4.0, 4.0, 4.0, 4.0]}, {"minimum_eV": 0.0, "height_A": -1.56, "nearest_neighbours_A": {"O": [2.11], "B": [2.47]}}], "crosses_this_far_from_the_axis_A": 0.3}, "structures": {"about": "Cartesian positions in Å, from r²SCAN+rVV10, of the guest and of 24 of the sheet's atoms about its way.", "cell": [[14.996, 0.0, 0.0], [-7.498, 12.987, 0.0], [0.0, 0.0, 14.0]], "empty": ["B -2.44 2.88 0.00", "O -1.20 2.26 0.00", "N -2.49 4.33 0.00", "B 1.28 -3.55 0.00", "O 1.35 -2.17 0.00", "O 2.56 -0.09 0.00", "B 0.00 2.93 0.00", "O 1.20 2.26 0.00", "N 0.00 4.36 0.00", "B 2.53 -1.46 0.00", "N 3.78 -2.18 0.00", "B 3.71 0.67 0.00", "B 2.44 2.88 0.00", "N 3.68 2.13 0.00", "N 2.49 4.33 0.00", "N -4.99 -0.01 0.00", "N -3.78 -2.18 0.00", "B -3.71 0.67 0.00", "O -2.56 -0.09 0.00", "N -3.68 2.13 0.00", "B -1.28 -3.55 0.00", "N 0.00 -4.25 0.00", "B -2.53 -1.46 0.00", "O -1.35 -2.17 0.00"], "landing_from_above": ["Fe -0.88 1.17 1.47", "B -2.46 2.89 -0.12", "O -1.22 2.25 -0.32", "N -2.49 4.33 -0.03", "B 1.28 -3.55 0.02", "O 1.36 -2.17 -0.02", "O 2.56 -0.09 -0.08", "B 0.01 2.91 -0.05", "O 1.22 2.27 -0.29", "N 0.00 4.35 0.07", "B 2.54 -1.46 -0.03", "N 3.78 -2.18 0.00", "B 3.71 0.67 -0.09", "B 2.44 2.88 -0.14", "N 3.69 2.13 -0.12", "N 2.49 4.33 -0.01", "N -4.99 -0.01 0.00", "N -3.77 -2.17 0.07", "B -3.73 0.68 0.01", "O -2.55 -0.07 0.13", "N -3.70 2.13 -0.08", "B -1.27 -3.55 0.08", "N 0.00 -4.25 0.04", "B -2.53 -1.47 0.11", "O -1.35 -2.16 0.12"], "top_of_the_path": ["Fe -0.29 0.17 0.00", "B -2.44 2.89 0.00", "O -1.19 2.26 0.00", "N -2.49 4.33 0.00", "B 1.28 -3.55 0.00", "O 1.36 -2.17 0.00", "O 2.56 -0.09 0.00", "B 0.02 2.96 0.00", "O 1.21 2.28 0.00", "N 0.00 4.38 0.00", "B 2.54 -1.47 0.00", "N 3.78 -2.18 0.00", "B 3.72 0.67 0.00", "B 2.45 2.89 0.00", "N 3.69 2.13 0.00", "N 2.50 4.34 0.00", "N -4.99 -0.01 0.00", "N -3.79 -2.19 0.00", "B -3.72 0.67 0.00", "O -2.55 -0.10 0.00", "N -3.68 2.13 0.00", "B -1.28 -3.57 0.00", "N 0.00 -4.26 0.00", "B -2.55 -1.49 0.00", "O -1.37 -2.19 0.00"]}, "run_times": ["relaxation with r²SCAN+rVV10 in our DFT code (2 atoms): 4 s on 8 vCPUs (AMD EPYC).", "starting structures, relaxed by the learned potential PET-MAD-S 1.6 (68 atoms): 58 s on 4 vCPUs (AMD EPYC).", "r²SCAN+rVV10 relaxations in our DFT code, with searches for lower electronic states, 9 runs (68 to 69 atoms): 30 to 697 s each on 16 vCPUs (AMD EPYC, Intel Xeon).", "a search for resting places and paths, by the learned potential PET-MAD-S 1.6 (69 atoms): 92 s on 8 vCPUs (Intel Xeon).", "r²SCAN+rVV10 climbing elastic band in our DFT code, with a search for lower electronic states at its top (69 atoms): 1,272 s on 16 vCPUs (AMD EPYC).", "single points in our DFT code, with searches for lower electronic states, by r²SCAN+rVV10, rev-vdW-DF2, RPBE, 4 runs (1 to 69 atoms): 61 to 490 s each on 16 vCPUs (AMD EPYC).", "HSE06+rVV10 single point in our DFT code, started from r²SCAN+rVV10's, with searches for lower electronic states, 3 runs (68 to 69 atoms): 20 to 40 s each on one H100.", "single points in our DFT code, with searches for lower electronic states, by r²SCAN+rVV10 (68 atoms): 29 s on 16 vCPUs (AMD EPYC).", "HSE06+rVV10 single point in our DFT code, started from r²SCAN+rVV10's, with searches for lower electronic states (1 atoms): 24 s on one H200.", "r²SCAN+rVV10 relaxation of the solid metal in our DFT code (1 atoms): 13 s on 8 vCPUs (AMD EPYC)."]}